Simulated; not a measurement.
{"formula": "SrLaCu2O5", "space_group": "P4/mmm", "property": "magnetic ordering temperature, exchange couplings and magnons", "method": {"name": "r²SCAN linear response, with a classical Monte Carlo", "program": "The DFT code and UppASD 6.0.2"}, "notes": ["These values belong to the calculated collinear order, which may well not be the real one, and another order would have others.", "The spins are turned slightly, with all the electrons free to relax, and the energy is mapped on E = −Σ J e·e over pairs of unit vectors, so a positive J favours parallel spins.", "The Curie–Weiss temperature is much rougher than an ordering temperature, and can have the wrong sign where couplings compete.", "A coupling's neighbours are the number of such pairs that an atom of its first site has, on average.", "An element's sites are numbered as they come in the structure.", "The remaining notes are on the crystal's structure and ground state.", "Without a U, r²SCAN can turn an insulating oxide or halide with moments into a metal.", "r²SCAN can give a metal moments that are too large, or that the real one lacks, and can choose the wrong order."], "caution": "Some of these results are doubtful; see the notes after them.", "structure": {"cell": {"a": 3.88, "c": 7.574}, "sites": [["Sr", "1a", 0, 0, 0], ["La", "1b", 0, 0, 0.5], ["Cu", "2h", 0.5, 0.5, 0.2565], ["O", "1c", 0.5, 0.5, 0], ["O", "4i", 0, 0.5, 0.291]], "relaxed_in": "r²SCAN", "starting_structure": "a calculated one from the Alexandria database"}, "values": {"neel_temperature_K": 237, "mean_field_temperature_K": 463, "curie_weiss_temperature_K": -196, "model_keeps_the_order": true, "magnon_bandwidth_meV": 420, "fastest_magnon_speed_km_per_s": 53, "slowest_magnon_speed_km_per_s": 33, "mean_spins_with_what_they_induce_μB": {"Cu": 1.06}, "chief_couplings": [{"pair": "Cu–Cu", "distance_Å": 3.69, "neighbours": 1, "spins": "opposed", "J_meV": 0.21}, {"pair": "Cu–Cu", "distance_Å": 3.88, "neighbours": 1, "spins": "parallel", "J_meV": 47.8}, {"pair": "Cu–Cu", "distance_Å": 3.88, "neighbours": 4, "spins": "opposed", "J_meV": -20.0}, {"pair": "Cu–Cu", "distance_Å": 5.49, "neighbours": 4, "spins": "parallel", "J_meV": 4.3}, {"pair": "Cu–Cu", "distance_Å": 5.49, "neighbours": 4, "spins": "opposed", "J_meV": 1.3}, {"pair": "Cu–Cu", "distance_Å": 6.72, "neighbours": 4, "spins": "parallel", "J_meV": -1.5}, {"pair": "Cu–Cu", "distance_Å": 7.76, "neighbours": 4, "spins": "parallel", "J_meV": -8.7}, {"pair": "Cu–Cu", "distance_Å": 8.68, "neighbours": 8, "spins": "opposed", "J_meV": -1.6}, {"pair": "Cu–Cu", "distance_Å": 8.68, "neighbours": 4, "spins": "parallel", "J_meV": 1.1}, {"pair": "Cu–Cu", "distance_Å": 10.97, "neighbours": 4, "spins": "parallel", "J_meV": 3.1}]}, "ground_state": {"method": "r²SCAN", "program": "dft", "energy_above_hull_meV_per_atom": 52, "magnetic_order": "antiferromagnetic"}, "notes_on_the_results": {"notes": ["In this calculation it is an insulator, with a gap of 0.25 eV. That is judged on a k-mesh, between whose points so narrow a gap may close. The moment on O1 (0.28 μB) counts as induced, and not as a spin. Induced moments are by Hirshfeld's partitioning.", "All of one atom's couplings add up to: Cu +120 meV. In such a sum each counts as positive where it favours this order. The model fades them out between 7 and 14 Å, and each sum is of the faded ones, though the chief couplings are given whole. In the model, parallel spins lie 85 meV per spin above this order, with the structure held.", "In the model this order is stable against every small turn, so no spiral, canting or other order lies lower.", "The magnons are from linear spin-wave theory without anisotropy. The highest magnons lie above this calculation's gap of about 0.25 eV, though the theory assumes that they lie far below the electrons' own excitations. So their bandwidth may be far too high.", "The response is on a k-mesh of 147 points, with a smearing of 0.05 eV.", "Moments this small change their size as they turn, which the model leaves out, so the temperatures may be wrong by a factor of two or more."]}, "run_times": {"this_property": ["r²SCAN single point (18 atoms, 75 k-points, spin-polarised, light settings): 13 s on 4 vCPUs (AMD EPYC).", "r²SCAN single point with exchange couplings (18 atoms, 147 k-points, spin-polarised): 2.1 min on 16 vCPUs (Intel Xeon).", "UppASD, classical Heisenberg Monte Carlo temperature scan with the model's ground state and spin waves (4 spins and 404 couplings per cell, supercells of some thousands of spins): 2.5 min on 2 vCPUs (AMD EPYC).", "Together these used 39 vCPU-minutes."]}}